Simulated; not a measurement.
{"formula": "K3Sc3US8", "space_group": "R-3m", "property": "orbital make-up of the electronic states", "method": {"name": "r²SCAN+rVV10, with Löwdin's projections of the states", "program": "our DFT code", "known_error": "In our tests on 61 crystals, our DFT code and VASP agreed within 0.05 eV on a centre and 1 point on a share nine times in ten, but another choice of orbitals often changes a share by 10 to 60% of itself, and typically moves a centre by 0.1 eV, or by 0.3 for an early metal's d and 0.7 for a metal's p."}, "notes": ["Our DFT code projects the states on free atoms' orbitals, made orthogonal by Löwdin's method, and our own script averages over energy, so counts and shares are approximate.", "A shell's centre is the mean energy of the middle 80% of its filled states, over all its element's atoms, and its marks are the means around their 10% and 90% points. Its count includes its share of the bonds, so a formally empty shell has one too.", "Energies are from the valence-band top, and states are counted down to −12 eV, or −17 for K 3p, Sc 3d, U 6d and S 3p. A shell may have gaps between its marks, so its centre is a mean and needn't be a level. Weight in a distant band can pull a mark far out, and the centre too.", "In reality the 5f states of U are much changed by spin–orbit coupling and by correlation, which are left out, so their figures are only a rough guide.", "The shares of the highest filled and the lowest empty state are means over any states that are degenerate with them. Those within 0.3 eV can differ, since a flatter band nearby can outweigh that state.", "The rest of the states lies in shells that aren't named, such as most elements' outer s, or in no orbital, as between the atoms. Most metals' empty p shells aren't projected on, so their neighbours' counts and shares take in part of that weight.", "The d shells of Sc and U are wide enough to take in part of the neighbours' states, so their weight in the filled states can be too high.", "The remaining notes are on the crystal's structure and ground state.", "A partly filled 5f shell has several states in r²SCAN, and a calculation can end in one that is up to 0.1 eV per atom above the lowest, with another gap and another ranking of the magnetic orders.", "The ground state's moments on uranium are the spins alone, without the orbital moments that spin–orbit coupling brings. The real moments on uranium, and their order, may be quite different, or they may vanish.", "r²SCAN puts the filled 5f levels of uranium too high and the empty ones too low, so the real gap may be much wider than r²SCAN's.", "r²SCAN+rVV10 can choose the wrong magnetic order, or give one to a crystal that really has none."], "caution": "The crystal's structure or ground state is in some doubt; see the notes after the results.", "structure": {"cell": {"a": 7.664, "c": 21.927}, "sites": [["K", "9d", 0.5, 0, 0.5], ["Sc", "9e", 0.5, 0, 0], ["U", "3a", 0, 0, 0], ["S", "6c", 0, 0, 0.2693], ["S", "18h", 0.161, 0.839, 0.6014]], "relaxed_in": "r²SCAN+rVV10", "starting_structure": "a calculated one from the Alexandria database"}, "values": {"filled_shells": {"K 3p": {"electrons_per_atom": 6.0, "centre_eV": -14.21, "lower_mark_eV": -14.4, "upper_mark_eV": -13.9}, "Sc 3d": {"electrons_per_atom": 1.6, "centre_eV": null, "lower_mark_eV": null, "upper_mark_eV": -2.3}, "U 6d": {"electrons_per_atom": 2.4, "centre_eV": null, "lower_mark_eV": null, "upper_mark_eV": -2.7}, "U 5f": {"electrons_per_atom": 2.9, "centre_eV": -0.75, "lower_mark_eV": -2.7, "upper_mark_eV": 0.0}, "S 3p": {"electrons_per_atom": 4.8, "centre_eV": -2.94, "lower_mark_eV": -4.2, "upper_mark_eV": -1.8}}, "shares_within_0.3_eV_of_the_valence_band_top_percent": {"U 5f": 88, "S 3p": 8, "Sc 3d": 3, "the rest": 1}, "shares_within_0.3_eV_of_the_conduction_band_bottom_percent": {"U 5f": 66, "Sc 3d": 19, "S 3p": 9, "U 6d": 2, "the rest": 4}, "shares_of_the_highest_filled_state_percent": {"U 5f": 87, "S 3p": 10, "Sc 3d": 2, "the rest": 1}, "shares_of_the_lowest_empty_state_percent": {"U 5f": 71, "Sc 3d": 19, "S 3p": 6, "U 6d": 1, "the rest": 3}}, "ground_state": {"method": "r²SCAN+rVV10", "program": "our DFT code", "energy_above_hull_meV_per_atom": 13, "magnetic_order": "antiferromagnetic"}, "notes_on_the_results": {"notes": ["Part of Sc 3d lies far down, among the s bands, which pull its lower mark down to −9.5 eV, and can pull its centre too, which comes out at −3.46 eV, so neither is given as a value.", "Part of U 6d lies far down, among the s bands, which pull its lower mark down to −12.8 eV, and can pull its centre too, which comes out at −5.26 eV, so neither is given as a value.", "The highest energy at which K 3p holds most of the states is −14.07 eV, and the next band begins 0.50 eV above that.", "The remaining notes are on the crystal's structure and ground state.", "A distortion to a lower symmetry strains the crystal by up to 0.3%, which is averaged out in the structure that is given."]}, "run_times": {"this_property": ["Our DFT code, r²SCAN+rVV10 single point with density of states (30 atoms, 60 k-points, 320-point k-mesh for the density of states, spin-polarised): 29 min on 16 vCPUs (Intel Xeon)."]}}